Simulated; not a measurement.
{"formula": "BaPd2Si", "space_group": "Pmmn", "property": "optical response and colour of a metal", "method": {"name": "r²SCAN", "program": "dft", "known_error": "In our tests on 21 metals, its reflectance near 633 nm missed the measured one by 4 percentage points in the median, but by 19 to 28 in copper, TiN and AuAl₂, and in an earlier test by 38 in VN."}, "notes": ["The spectrum is that of independent particles, without local fields or spin–orbit coupling. The free electrons' damping isn't calculated, but taken as 0.1 eV. The transitions between bands are smeared by 0.1 eV, and their lifetimes, which would smooth peaks and dips, are left out.", "A reflectance is a flat surface's at normal incidence, and the colour is that of its mirror reflection in daylight. They and ε are means over polarisations. The film is free-standing and has that mean ε, and the sunlight is AM1.5G. The sphere is far smaller than the wavelength, and a value for a range is a mean over photon energy. The dip is the lowest clear local minimum from 390 to 750 nm, and its place is only rough.", "The lowest plasmon is taken as the first energy at which ε₁ rises through zero with an ε₂ under 2, or under 5 if that zero is sharp. The strongest peak of energy loss can lie far higher. Over 8 eV ε₁ often grazes zero, so the plasmon can be many eV wide, and another zero could have counted. Its energy hasn't been tested against measurement."], "values": {"unscreened_plasma_energy_of_free_electrons_eV": 4.01, "least_unscreened_plasma_energy_over_polarisations_eV": 1.18, "polarisation_of_plasmon_and_onset": "along b", "lowest_plasmon_eV": 10.76, "interband_onset_eV": null, "reflectance_percent": {"450 nm": 36, "550 nm": 52, "633 nm": 57, "650 nm": 58}, "permittivity_at_633_nm": {"ε1": -2.5, "ε2": 11}, "dip_in_reflectance": {"wavelength_nm": 400, "reflectance_percent": 33}, "interband_ε2": {"0.5 eV": 9.8, "0.75 eV": 27, "1 eV": 23, "1.25 eV": 19, "1.5 eV": 19, "2 eV": 11, "3 eV": 6.6, "5 eV": 5.5}, "plasmonic_quality_−ε1/ε2_at_633_nm": 0.23, "colour_CIELAB": {"L*": 78, "a*": -3, "b*": 16, "C*": 16}, "sunlight_absorbed_by_an_opaque_piece_percent": 45, "daylight_through_a_10_nm_film_percent": 40, "width_of_hyperbolic_range_eV": 0.2, "absorption_of_a_small_sphere_in_water_um2_per_um3": {"400 to 700 nm": 27, "700 to 1350 nm": 4.7}, "mean_interband_ε2_from_800_to_2500_nm": 21}, "structure": {"origin_choice": 2, "cell": {"a": 4.291, "b": 6.931, "c": 6.156}, "sites": [["Ba", "2a", 0.25, 0.25, 0.1302], ["Pd", "4e", 0.25, 0.0569, 0.6186], ["Si", "2b", 0.25, 0.75, 0.4032]], "relaxed_in": "r²SCAN", "starting_structure": "a calculated one from the Alexandria database"}, "ground_state": {"method": "r²SCAN", "program": "dft", "energy_above_hull_meV_per_atom": 8, "magnetic_order": "none"}, "notes_on_the_results": {"notes": ["The free electrons' plasma energy is 4.01 eV (4.8 along a, 4.9 along b and 1.2 along c). The plasmon is given for light polarised along b, where the crystal conducts best. That polarisation's ε₁ first rises through zero at 3.10 eV, but with an ε₂ of 5.2 that is too damped to count as a plasmon. The lowest zero that is sharp, or has little loss, is the plasmon at 10.76 eV.", "Up to 8 eV, the mean ε₂ of the transitions between bands has local peaks of 31 at 0.8 eV and 8.7 at 3.4 eV. For light polarised along b, the ε₂ of the transitions between bands is already over 1 at 0.3 eV, the lowest energy that is looked at, so no onset is given. A clear window, in which it stays under 1 just above the plasmon, is looked for only where the plasmon lies under 5 eV.", "At 633 nm, by axis, ε is −10 + 8.6i along a, −6.2 + 10i along b and 9.1 + 14i along c. Depending on the polarisation, it reflects 71% along a, 59% along b and 42% along c, a contrast of 28 points by the unrounded values.", "Between 0.5 and 5 eV, a small sphere of it in water absorbs with its most prominent peak at 2.60 eV, where its cross-section for each volume is 40 μm² per μm³ and ε is −1.8 + 4.3i for the polarisation that absorbs most. By 5 eV that cross-section has risen further, to 80. The sphere's plasmon needs ε₁ near −3.5 and a small ε₂.", "From 0.42 eV to 0.62 eV the crystal is hyperbolic: ε₁ is negative for one polarisation and positive for another, and in both larger in size than ε₂. The loss matters least at 0.50 eV, where ε is −65 + 27i along a, −76 + 35i along b and 8.6 + 3.6i along c. Its lower end is set by the positive ε₁, and just beyond it ε is 4.5 + 5.2i along c. Its upper end is set by the negative ε₁, and just beyond it ε is −35 + 35i along b."]}, "run_times": {"this_property": ["r²SCAN single point with independent-particle optics (8 atoms, 320 k-points, 160-point k-mesh for the optics, 134 bands, k·p interpolation between the k-points): 99 s on 4 vCPUs (AMD EPYC)."]}}